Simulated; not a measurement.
{"formula": "MoMnRuAl", "space_group": "F-43m", "property": "optical response and colour of a metal", "method": {"name": "r²SCAN", "program": "dft", "known_error": "In our tests on 21 metals, its reflectance near 633 nm missed the measured one by 4 percentage points in the median, but by 19 to 28 in copper, TiN and AuAl₂, and in an earlier test by 38 in VN."}, "notes": ["The spectrum is that of independent particles, without local fields or spin–orbit coupling. The free electrons' damping isn't calculated, but taken as 0.1 eV. The transitions between bands are smeared by 0.1 eV, and their lifetimes, which would smooth peaks and dips, are left out.", "A reflectance is a flat surface's at normal incidence, and the colour is that of its mirror reflection in daylight. They and ε are means over polarisations. The film is free-standing and has that mean ε, and the sunlight is AM1.5G. The sphere is far smaller than the wavelength, and a value for a range is a mean over photon energy. The dip is the lowest clear local minimum from 390 to 750 nm, and its place is only rough.", "These are the figures of the magnetic order that is given, and can change much with that order. The plasma energy and colour can be far off if the moments are false. Its magnetic order, with its orbitals, has less symmetry than the structure, and so adds to any difference between polarisations. Domains, or warmth, would average that part out.", "The lowest plasmon is taken as the first energy at which ε₁ rises through zero with an ε₂ under 2, or under 5 if that zero is sharp. The strongest peak of energy loss can lie far higher. Over 8 eV ε₁ often grazes zero, so the plasmon can be many eV wide, and another zero could have counted. Its energy hasn't been tested against measurement.", "The remaining notes are on the crystal's structure and ground state.", "r²SCAN can give a metal moments that are too large, or that the real one lacks, and can choose the wrong order."], "structure": {"cell": {"a": 6.089}, "sites": [["Mo", "4a", 0, 0, 0], ["Mn", "4c", 0.25, 0.25, 0.25], ["Ru", "4d", 0.75, 0.75, 0.75], ["Al", "4b", 0.5, 0.5, 0.5]], "relaxed_in": "r²SCAN", "starting_structure": "a calculated one from the Open Quantum Materials Database"}, "values": {"unscreened_plasma_energy_of_free_electrons_eV": 2.87, "lowest_plasmon_eV": 19.63, "interband_onset_eV": null, "reflectance_percent": {"450 nm": 56, "550 nm": 55, "633 nm": 58, "650 nm": 57}, "permittivity_at_633_nm": {"ε1": 3.7, "ε2": 29}, "dip_in_reflectance": {"wavelength_nm": 520, "reflectance_percent": 52}, "interband_ε2": {"0.5 eV": 114, "0.75 eV": 73, "1 eV": 47, "1.25 eV": 29, "1.5 eV": 25, "2 eV": 29, "3 eV": 21, "5 eV": 11}, "colour_CIELAB": {"L*": 79, "a*": 4, "b*": -1, "C*": 4}, "sunlight_absorbed_by_an_opaque_piece_percent": 39, "daylight_through_a_10_nm_film_percent": 19, "width_of_hyperbolic_range_eV": null, "absorption_of_a_small_sphere_in_water_um2_per_um3": {"400 to 700 nm": 11, "700 to 1350 nm": 4.8}, "mean_interband_ε2_from_800_to_2500_nm": 52}, "ground_state": {"method": "r²SCAN", "program": "dft", "energy_above_hull_meV_per_atom": 165, "magnetic_order": "antiferromagnetic"}, "notes_on_the_results": {"notes": ["The mean ε₁ first rises through zero at 0.15 eV, but with an ε₂ of 376 that is too damped to count as a plasmon. The lowest zero that is sharp, or has little loss, is the plasmon at 19.63 eV.", "The mean ε₂ of the transitions between bands is already over 1 at 0.3 eV, the lowest energy that is looked at, so no onset is given. A clear window, in which it stays under 1 just above the plasmon, is looked for only where the plasmon lies under 5 eV.", "At 633 nm, depending on the polarisation, the reflectance runs from 56 to 58%, a contrast of 2 points.", "The absorption of a small sphere of it in water has no strong, clear peak between 0.5 and 5 eV, but rises to 47 μm² per μm³ by 5 eV. The sphere's plasmon needs ε₁ near −3.5 and a small ε₂.", "From 2.06 eV to 2.28 eV, ε₁ is negative for one polarisation and positive for another, and that is the widest of several such stretches. But to count as hyperbolic it has to be larger in size than ε₂ in both, and no such range is 0.05 eV wide. Within that stretch it comes nearest at 2.16 eV, where ε is −2.3 + 25i along a and 2.9 + 23i along c.", "The order of its spins splits polarisations that the structure makes alike, so its contrast between polarisations and any hyperbolic range may owe something to that order, and aren't given as values."]}, "run_times": {"this_property": ["r²SCAN single point with independent-particle optics (8 atoms, 768 k-points, 384-point k-mesh for the optics, 116 bands, k·p interpolation between the k-points, spin-polarised): 2.8 min on 4 vCPUs (Intel Xeon)."]}}